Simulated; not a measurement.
{"formula": "PtAu5", "space_group": "Cmmm", "property": "relaxed structure and formation energy", "method": {"name": "r²SCAN", "program": "dft", "known_error": "On alloys and other crystals with few anions or none in our tests, it missed measured formation enthalpies by 0.05 eV per atom and volumes by 1.5% on average. Its competing phases and elements may have used any of our builds. Put on one zero, their energies agreed within 0.13 meV per atom in nine of ten, but about one magnetic run in fifty ended in another state."}, "notes": ["A learned potential took the relaxation's first steps, and DFT finished it. No distortion of lower symmetry was looked for, except any that an order of spins or orbitals brings, so the crystal may be unstable against one.", "The values with spin–orbit coupling rest on a further run, with no atom moved. All the others leave it out.", "The hull is built from a list of measured and predicted phases of these elements, in the same method. Most of those were relaxed by a learned potential and then loosely by DFT, which in a few left the potential's cell as it was.", "In our tests the cohesive energies of 22 transition metals missed by 0.4 eV per atom on average, and a compound carries its elements' errors in proportion.", "The states at the Fermi level are averaged over about 0.1 eV.", "A label such as Au1 counts that element's sites, in the structure's order.", "The formation energy is relative to fcc Pt and fcc Au."], "values": {"formation_energy_eV_per_atom": 0.025, "energy_above_hull_meV_per_atom": 25, "cohesive_energy_eV_per_atom": 3.77, "band_gap_eV": 0.0, "states_at_fermi_level_per_eV_per_atom": 0.34, "unenhanced_sommerfeld_coefficient_mJ_per_K2_per_mol_of_atoms": 0.81, "density_g_per_cm3": 18.9, "volume_Å3_per_atom": 17.27, "magnetic_order": "none", "formation_energy_with_spin_orbit_eV_per_atom": 0.025, "band_gap_with_spin_orbit_eV": 0.0, "states_at_fermi_level_with_spin_orbit_per_eV_per_atom": 0.37, "dimensions_of_bonding": 3, "is_polar": false, "nearest_neighbours_Å": {"Pt–Au": 2.79, "Au–Au": 2.84}, "neighbours": {"Pt": "8 Au (4 at 2.79 and 4 at 2.84 Å) and 2 Pt at 2.88 Å", "Au1": "4 Pt at 2.84 Å and 6 Au at 2.88 Å", "Au2": "10 Au (4 at 2.84, 2 at 2.86 and 4 at 2.88 Å)", "Au3": "2 Pt at 2.79 Å and 8 Au (4 at 2.84, 2 at 2.86 and 2 at 2.88 Å)"}, "lowest_mixture_of_other_formulas": [{"formula": "Au", "share_of_atoms": 0.833}, {"formula": "Pt", "share_of_atoms": 0.167}], "energy_above_that_mixture_meV_per_atom": 25}, "structure": {"cell": {"a": 4.894, "b": 14.701, "c": 2.881}, "sites": [["Pt", "2a", 0, 0, 0], ["Au", "2c", 0.5, 0, 0.5], ["Au", "4i", 0, 0.3303, 0], ["Au", "4j", 0, 0.1622, 0.5]], "relaxed_in": "r²SCAN", "before_relaxation": {"source": "a calculated one from the Alexandria database", "space_group": "Cmmm", "cell": {"a": 4.915, "b": 14.642, "c": 2.962}, "sites": [["Pt", "2a", 0, 0, 0], ["Au", "2c", 0.5, 0, 0.5], ["Au", "4i", 0, 0.3307, 0], ["Au", "4j", 0, 0.1624, 0.5]]}}, "notes_on_the_results": {"notes": ["Another structure of this formula, one from Alexandria in space group Cmmm too but with its atoms arranged differently, lies 11 meV per atom below the crystal. That structure has a formation energy of 0.013 eV per atom and 17.1 Å³ per atom, and is listed with 6 atoms in its primitive cell. On its own mesh of k-points, that structure's gap is zero in r²SCAN.", "No lower state came from starting with parallel spins."]}, "run_times": {"relaxation_and_ground_state": ["The learned potential PET-MAD, first guess at the structure, which DFT may not use (6 atoms): 16 s on 4 vCPUs (AMD EPYC).", "r²SCAN single point, 5 runs (6 atoms): from 7 s (288 k-points, light settings) to 18 s (288 k-points, spin-polarised, light settings) on 4 vCPUs (Intel Xeon), summing to 65 s.", "r²SCAN relaxation (6 atoms, 384 k-points, 8 steps): 19 s on 4 vCPUs (Intel Xeon).", "r²SCAN relaxation (6 atoms, 864 k-points, 6 steps): 12 s on 16 vCPUs (Intel Xeon).", "r²SCAN single point with band energies (6 atoms, 440 k-points, bands at 358 k-points): 9 s on 16 vCPUs (Intel Xeon).", "r²SCAN single point with density of states (6 atoms, 180 k-points, 1,440-point k-mesh for the density of states): 24 s on 4 vCPUs (Intel Xeon).", "r²SCAN+SOC single point with density of states (6 atoms, 180 k-points, 1,440-point k-mesh for the density of states): 21 s on 16 vCPUs (Intel Xeon).", "Together these used 19 vCPU-minutes."]}}